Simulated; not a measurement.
{"formula": "Ba2AsSe3Br", "space_group": "Pnma", "property": "point defect", "of": {"defect": "Br vacancy"}, "method": {"name": "DD-RSH-CAM supercell at one k-point, with the atoms held where r²SCAN+rVV10 left them after a search in PBEsol, and corrected for its size", "program": "VASP 6.6.1, with our DFT code for the band gap and the permittivities, and pydefect 0.10.1 for the correction", "known_error": "Seven anion vacancies' levels were 0.2 eV from measured ones on average."}, "notes": ["Charges from +1 to −1 were calculated, in a supercell of 56 atoms whose images lie 12.3 Å apart. There, at one mean-value k-point, away from Γ, VASP relaxed seven defect structures with PBEsol, and then, with r²SCAN+rVV10, the best at each charge that the defect held. A relaxation stops, often at its first step in the second functional, once it is predicted to gain under 4 meV more in the first or 8 meV in the second, and that gain is counted. One that runs out of steps may have up to 50 meV left. The size correction (after Kumagai and Oba) uses a static permittivity of 9 to 25 by axis.", "Only the nearest neighbours are listed, so longer bonds may be left out.", "The remaining notes are on the crystal's structure and ground state.", "The gap in r²SCAN+rVV10 is typically 20 to 30% too narrow, by our tests."], "caution": "Some of these results are doubtful; see the notes after them.", "values": {"host_band_gap_eV": 3.18, "stable_charges": [1, -1], "further_charges_may_be_stable": true, "transition_levels": [{"charges": "+1/-1", "above_valence_band_eV": 2.43, "below_conduction_band_eV": 0.74}]}, "structure": {"cell": {"a": 12.281, "b": 7.091, "c": 9.993}, "sites": [["Ba", "4c", 0.1291, 0.25, 0.1421], ["Ba", "4c", 0.1592, 0.25, 0.6901], ["As", "4c", 0.4117, 0.25, 0.9715], ["Se", "4c", 0.395, 0.25, 0.2089], ["Se", "8d", 0.209, 0.0017, 0.4175], ["Br", "4c", 0.4479, 0.25, 0.6081]], "relaxed_in": "r²SCAN+rVV10", "starting_structure": "a calculated one from the Open Quantum Materials Database"}, "ground_state": {"method": "r²SCAN+rVV10", "program": "our DFT code", "energy_above_hull_meV_per_atom": 0, "magnetic_order": "none"}, "notes_on_the_results": {"notes": ["VASP then ran DD-RSH-CAM on three of the defect's structures and on the perfect cell, with the atoms held. Those are the states that were stable in r²SCAN or might become so, and the hybrid hasn't tested any other charge. The valence-band top is the perfect cell's highest level, moved by r²SCAN's step from its k-point to the true top, and the gap of 3.2 eV is DD-RSH-CAM's by our DFT code. DD-RSH-CAM's share of exact exchange falls from 100% at short range to 19% at long range, which is the inverse of the crystal's electronic permittivity, and is half way between at 0.4 Å.", "As the Fermi level rises through the gap, the defect's charge goes from +1 to −1. (+1/−1) lies 2.43 eV above the valence-band top and 0.74 eV below the conduction-band bottom. It takes more than one electron at once (negative U), and there the charge 0 lies 0.67 eV higher.", "Counting from the valence-band top, the study from r²SCAN+rVV10's energies, in HSE06's gap of 2.6 eV, has (+1/−1) at 1.89 eV. That puts (+1/−1) 0.70 eV below HSE06's conduction-band bottom.", "At a charge of +1, its 5 nearest Ba (at first 3.29 to 3.69 Å away) move about 0.15 Å outwards, its nearest As (at first 3.66 Å away) moves about 0.1 Å inwards, and its 2 nearest Se (at first 3.92 Å away) move about 0.15 Å inwards. At a charge of −1, one As atom nearby moves 1.4 Å towards the site, and then has 2 Se at 2.39 Å.", "The study in r²SCAN has these doubts, which the hybrid hasn't tested. With the Fermi level at the conduction-band bottom, Se on Br's site and a distant vacancy of Se together cost 1.4 eV less, so there this vacancy may turn into such a pair."]}, "run_times": {"this_property": ["Our DFT code, r²SCAN DFPT permittivity and Born charges with their ground state (28 atoms, 24 k-points, 72-point k-mesh for the density and further k-points of its own for the field's response): 7.6 min on 16 vCPUs (Intel Xeon).", "Our DFT code, RPA@r²SCAN dielectric matrix at one q-point with its ground state (28 atoms, 2 k-points, 3,630 empty bands, 100 eV screening cutoff): 11 min on 16 vCPUs (Intel Xeon).", "Our DFT code, DD-RSH-CAM single point (28 atoms, 12 k-points): 4.9 min on 32 vCPUs (Intel Xeon).", "Our DFT code, DD-RSH-CAM's screened stand-in single point with band energies (28 atoms, 12 k-points, bands at 3 k-points): 5.9 min on 32 vCPUs (Intel Xeon).", "Our DFT code, r²SCAN single point (28 atoms, 12 k-points): 19 s on 4 vCPUs (Intel Xeon).", "Our DFT code, r²SCAN single point (28 atoms, 54 k-points): 11 s on 16 vCPUs (AMD EPYC).", "Our DFT code, r²SCAN single point with band energies, 3 runs (28 atoms): from 14 s (24 k-points, bands at 4 k-points) to 52 s (12 k-points, bands at 49 k-points) on 16 vCPUs (Intel Xeon), summing to 99 s.", "Our DFT code, HSE06 single point with band energies (28 atoms, 12 k-points, bands at 3 k-points): 6.1 min on 32 vCPUs (Intel Xeon).", "Our DFT code, r²SCAN DFPT Γ-point phonons, permittivity and Born charges with their ground state (28 atoms, 24 k-points, 72-point k-mesh for the density and further k-points of its own for the field's response): 9.6 min on 16 vCPUs (Intel Xeon).", "Our DFT code, r²SCAN DFPT Γ-point phonons with their ground state (28 atoms, 72 k-points): 7.7 min on 16 vCPUs (Intel Xeon).", "pydefect, finite-size charge corrections, 11 runs: 2 to 3 s each on 4 vCPUs, summing to 27 s.", "Its runs, timed or not, include those on the perfect crystal, and the semilocal search for the defect's structures."]}}